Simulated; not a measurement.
{"material": "amorphous SiO₂/largely crystalline HfO₂ with an oxide layer of 50% Cs and 50% Tl", "family": "dipole layers between amorphous silica and largely crystalline hafnia", "design": {"dopant": "Tl", "codopant": "Cs", "share": 50}, "added_cations_1e14_per_cm2": {"Cs": 3.63, "Tl": 3.63}, "method": "Learned potentials made this structure. NEP89 quenched the two films, and PET-MAD relaxed them, and then, with every mass set to 25 u, melted the middle of the stack at 5000 K, held it at 3200 K for 4.5 ps, cooled it to 1400 K in 9 ps and then to 100 K, and relaxed it. r²SCAN at 500 eV (PAW, Γ point, dipole correction) then relaxed it for up to 12 steps, towards 0.12 eV/Å. Atoms tagged 0 stayed where the potentials put them, and those tagged 2 moved as one body. The undoped stacks' and crystalline oxides' values were calculated beforehand in the DFT code, with the same PAW files. A threshold shift is the vacuum step of a blank, which is the same stack with a layer of HfO₂, less this stack's.", "check_against_measurements": "This method missed its check: for six elements, differences between mean shifts were 0.32 V off, where 0.25 was allowed and predicting no change gives 0.44. That supports a large change's direction, and not its size. The other quantities are unchecked. No measured shift was compared for Cs. No measured shift was compared for Tl.", "limits": "There is no silicon channel, gate metal or fixed charge, and the layer was put at the interface by hand. The potentials have no explicit long-range electrostatics. PET-MAD's energies favour large dipoles more than r²SCAN's do, so it probably exaggerates differences between layers. The slab's free faces can set its gap. The melt's height is fixed by an assumed volume for each oxide, which the added thickness mostly repeats.", "note": "This is one small glass. Its step scatters from glass to glass by 0.6 to 1.2 V, depending on the layer, so only the mean of many is a prediction. A state's shares are as the DFT code divides it among the atoms, and another division would give other shares.", "zero_of_the_shifts": "The blank only adds HfO₂ to HfO₂, which should shift nothing, yet its vacuum step lies 0.26 ± 0.05 V from that of the stack with no layer, for an unknown cause. So the zero of these shifts is unsure by about that much, and those from the blank were mostly more negative than the measured ones.", "threshold_shift_of_all_cells_V": {"mean": -1.722, "standard_error": 0.103, "cells": 122, "mean_from_the_stack_with_no_layer": -1.457}, "r2SCAN": {"vacuum_step_hafnia_less_silica_eV": -1.5, "slab_gap_eV": 3.436, "highest_filled_state_shares": {"O": 0.92, "Si": 0.05, "Hf": 0.0, "Tl": 0.0, "Cs": 0.03}, "lowest_empty_state_shares": {"O": 0.3, "Si": 0.0, "Hf": 0.05, "Tl": 0.58, "Cs": 0.07}, "threshold_shift_V": 0.549, "largest_force_left_eV_per_angstrom": 0.092, "dopants": {"Cs": {"effective_coordination_number": 5.99, "oxygen_bond_angstrom": 3.112, "share_of_its_oxygens_on_Si": 0.76, "share_of_its_oxygens_on_Hf": 0.24}, "Tl": {"effective_coordination_number": 3.1, "oxygen_bond_angstrom": 2.545, "share_of_its_oxygens_on_Si": 0.07, "share_of_its_oxygens_on_Hf": 1.0}}, "Si_O_Si_bridges": 47, "oxygens_on_one_Si": 3, "O_O_bonds": 0}, "structure_from_the_learned_potentials": {"cell_angstrom": [10.5, 10.5, 30.0], "elements": "O O O O Si O O Si O O O Si O O Si O O Si O O O O O O O O O O Si O Si O Si O O Si O Si O O O O Si O Si O O Si O O Si Si Si O O Si O O O O O Si Si O Si Si O Si Si Si O O O O O O O O O O Hf Hf Hf Hf Hf O Hf O O Hf Hf O O O O O O O O Hf O O O Hf Hf O Hf O O Hf Hf O Hf O O Hf O O O O O O Hf O O Hf Hf Hf O O Hf Hf Hf O Hf O O O O O O O O O Tl Tl O Cs O Cs Tl Cs O Tl O Cs", "tags": "010000101011000010001100101101100111011101101010101010001111111000110110212121212221211122121222221122121221111222212111122112112111222211111221111111111111", "positions_angstrom": [[1.927, 1.31, 7.736], [8.981, 7.669, 12.577], [3.949, 4.829, 5.964], [0.362, 1.265, 5.615], [1.901, 1.433, 6.103], [4.692, 8.739, 5.48], [6.896, 6.259, 12.276], [2.369, 4.428, 6.094], [0.57, 1.25, 12.0], [0.579, 6.617, 7.538], [1.12, 6.398, 11.735], [5.716, 5.185, 11.839], [9.398, 4.539, 7.316], [5.057, 4.369, 8.165], [8.849, 8.543, 6.16], [2.846, 0.21, 5.588], [0.98, 9.018, 11.885], [0.757, 1.27, 8.852], [10.086, 7.746, 5.439], [2.122, 8.178, 5.959], [9.422, 10.24, 12.698], [9.274, 5.209, 11.769], [7.41, 8.107, 5.527], [7.438, 3.297, 8.541], [5.34, 2.438, 9.961], [5.612, 6.641, 6.774], [5.186, 7.95, 9.637], [2.772, 7.805, 10.337], [5.364, 5.053, 6.734], [1.136, 3.803, 11.879], [4.501, 1.253, 10.661], [6.166, 9.104, 7.599], [8.04, 3.655, 7.064], [3.024, 1.873, 11.054], [0.17, 5.068, 9.644], [9.235, 8.288, 9.362], [9.86, 1.13, 8.048], [10.5, 10.241, 11.342], [5.173, 0.771, 12.052], [0.808, 2.604, 9.734], [2.357, 2.89, 5.541], [9.181, 9.66, 10.273], [8.325, 6.57, 11.602], [6.804, 4.389, 6.253], [1.458, 2.338, 11.201], [1.598, 4.3, 7.55], [4.497, 8.678, 12.114], [5.981, 8.136, 6.291], [6.958, 9.444, 12.575], [1.528, 5.65, 5.34], [5.4, 9.825, 12.884], [9.491, 1.085, 6.46], [6.027, 3.701, 9.253], [8.904, 10.156, 6.009], [3.611, 9.394, 7.786], [0.962, 7.053, 6.021], [5.504, 4.026, 12.86], [0.26, 7.81, 9.652], [8.289, 7.143, 10.083], [0.928, 0.068, 9.896], [6.402, 4.724, 10.414], [8.412, 9.072, 13.18], [4.258, 7.623, 10.922], [8.875, 8.168, 7.734], [4.966, 9.235, 8.677], [0.256, 5.11, 8.054], [4.42, 6.12, 11.482], [0.33, 5.08, 11.246], [3.306, 9.262, 6.187], [1.276, 7.788, 10.888], [4.762, 0.029, 9.639], [8.444, 2.309, 6.24], [2.6, 6.651, 24.598], [2.625, 0.252, 21.064], [2.596, 1.402, 24.601], [8.256, 8.608, 20.106], [6.098, 9.091, 24.657], [5.83, 7.796, 19.829], [4.345, 1.441, 22.647], [4.596, 5.308, 18.555], [9.599, 5.28, 23.127], [4.348, 2.695, 24.231], [0.849, 7.943, 24.228], [7.942, 2.411, 20.331], [7.847, 7.944, 24.228], [8.384, 8.906, 14.783], [0.947, 1.47, 20.539], [2.442, 10.437, 16.287], [7.847, 1.444, 22.646], [0.848, 2.693, 24.229], [9.18, 4.903, 17.897], [2.599, 9.092, 24.66], [0.504, 5.081, 18.706], [0.85, 4.165, 22.84], [0.844, 1.443, 22.645], [2.599, 3.843, 24.658], [9.597, 6.648, 24.599], [7.845, 6.694, 22.644], [7.858, 3.668, 18.894], [0.796, 6.082, 20.373], [6.096, 6.65, 24.599], [9.598, 3.839, 24.652], [2.962, 2.732, 20.068], [2.601, 0.03, 23.132], [4.334, 1.259, 20.514], [6.098, 1.402, 24.601], [6.098, 5.28, 23.128], [7.913, 0.791, 19.176], [9.412, 5.703, 20.926], [9.996, 9.391, 19.306], [5.424, 7.038, 17.834], [7.848, 9.417, 22.841], [6.098, 0.03, 23.131], [9.599, 9.088, 24.652], [6.099, 3.842, 24.655], [6.652, 9.669, 19.365], [4.346, 6.692, 22.642], [4.553, 0.178, 18.783], [9.986, 0.109, 20.964], [6.063, 5.368, 21.029], [9.37, 9.18, 17.453], [4.348, 4.165, 22.841], [4.348, 7.942, 24.229], [9.248, 6.267, 16.419], [6.581, 8.877, 17.553], [7.849, 2.695, 24.229], [8.086, 7.87, 16.459], [2.897, 9.828, 17.982], [4.348, 9.415, 22.842], [3.682, 8.04, 17.619], [7.536, 6.686, 20.459], [4.39, 4.396, 20.23], [9.6, 0.03, 23.129], [0.852, 9.416, 22.842], [2.599, 5.28, 23.128], [7.848, 4.166, 22.84], [1.112, 0.211, 18.847], [5.694, 2.773, 20.387], [6.351, 6.744, 16.14], [2.639, 5.351, 20.958], [7.672, 6.354, 18.514], [9.598, 1.398, 24.601], [0.847, 6.691, 22.644], [9.622, 3.365, 16.76], [1.496, 3.283, 17.262], [3.531, 8.033, 20.706], [9.928, 2.73, 20.424], [3.901, 2.11, 14.484], [0.691, 7.869, 19.615], [2.986, 7.827, 14.621], [0.114, 0.236, 15.569], [7.994, 2.107, 11.568], [5.939, 0.052, 21.048], [7.811, 1.671, 16.842], [4.961, 9.988, 14.364], [7.769, 4.572, 14.572]]}, "structure_after_r2SCAN": {"cell_angstrom": [10.5, 10.5, 30.0], "elements": "O O O O Si O O Si O O O Si O O Si O O Si O O O O O O O O O O Si O Si O Si O O Si O Si O O O O Si O Si O O Si O O Si Si Si O O Si O O O O O Si Si O Si Si O Si Si Si O O O O O O O O O O Hf Hf Hf Hf Hf O Hf O O Hf Hf O O O O O O O O Hf O O O Hf Hf O Hf O O Hf Hf O Hf O O Hf O O O O O O Hf O O Hf Hf Hf O O Hf Hf Hf O Hf O O O O O O O O O Tl Tl O Cs O Cs Tl Cs O Tl O Cs", "tags": "010000101011000010001100101101100111011101101010101010001111111000110110212121212221211122121222221122121221111222212111122112112111222211111221111111111111", "positions_angstrom": [[1.927, 1.31, 7.736], [8.917, 7.769, 12.755], [3.949, 4.829, 5.964], [0.362, 1.265, 5.615], [1.901, 1.433, 6.103], [4.692, 8.739, 5.48], [6.889, 6.381, 12.245], [2.369, 4.428, 6.094], [0.566, 1.326, 11.975], [0.579, 6.617, 7.538], [1.139, 6.47, 11.7], [5.744, 5.262, 11.855], [9.398, 4.539, 7.316], [5.057, 4.369, 8.165], [8.849, 8.543, 6.16], [2.846, 0.21, 5.588], [0.952, 9.076, 11.902], [0.757, 1.27, 8.852], [10.086, 7.746, 5.439], [2.122, 8.178, 5.959], [9.416, 10.338, 12.7], [9.301, 5.336, 11.838], [7.41, 8.107, 5.527], [7.438, 3.297, 8.541], [5.364, 2.457, 9.968], [5.612, 6.641, 6.774], [5.207, 7.988, 9.681], [2.809, 7.922, 10.386], [5.364, 5.053, 6.734], [1.147, 3.874, 11.84], [4.491, 1.282, 10.632], [6.166, 9.104, 7.599], [8.04, 3.655, 7.064], [3.021, 1.936, 11.008], [0.128, 5.105, 9.645], [9.272, 8.354, 9.359], [9.86, 1.13, 8.048], [10.49, 10.312, 11.35], [5.135, 0.82, 12.04], [0.792, 2.632, 9.697], [2.357, 2.89, 5.541], [9.196, 9.728, 10.268], [8.357, 6.699, 11.675], [6.804, 4.389, 6.253], [1.454, 2.403, 11.16], [1.598, 4.3, 7.55], [4.532, 8.714, 12.193], [5.981, 8.136, 6.291], [6.938, 9.579, 12.73], [1.528, 5.65, 5.34], [5.361, 9.929, 12.936], [9.491, 1.085, 6.46], [6.041, 3.722, 9.262], [8.904, 10.156, 6.009], [3.611, 9.394, 7.786], [0.962, 7.053, 6.021], [5.605, 4.156, 12.952], [0.308, 7.89, 9.622], [8.353, 7.239, 10.151], [0.951, 0.097, 9.912], [6.392, 4.747, 10.433], [8.411, 9.232, 13.292], [4.282, 7.681, 10.98], [8.875, 8.168, 7.734], [4.966, 9.235, 8.677], [0.256, 5.11, 8.054], [4.423, 6.161, 11.504], [0.328, 5.16, 11.24], [3.306, 9.262, 6.187], [1.297, 7.876, 10.884], [4.752, 0.05, 9.62], [8.444, 2.309, 6.24], [2.478, 7.511, 24.953], [2.484, 1.095, 21.414], [2.474, 2.261, 24.956], [8.106, 9.411, 20.408], [5.976, 9.951, 25.012], [5.681, 8.607, 20.194], [4.223, 2.301, 23.002], [4.481, 6.065, 18.926], [9.477, 6.14, 23.482], [4.226, 3.554, 24.586], [0.727, 8.803, 24.584], [7.787, 3.064, 20.681], [7.725, 8.804, 24.584], [8.413, 9.222, 14.917], [0.789, 2.295, 20.885], [2.296, 11.058, 16.656], [7.725, 2.304, 23.001], [0.726, 3.553, 24.585], [9.07, 5.616, 18.347], [2.477, 9.951, 25.016], [0.418, 5.928, 19.081], [0.728, 5.025, 23.196], [0.722, 2.302, 23.0], [2.476, 4.702, 25.014], [9.475, 7.508, 24.954], [7.723, 7.553, 22.999], [7.699, 4.294, 19.197], [0.683, 6.973, 20.717], [5.974, 7.51, 24.954], [9.476, 4.699, 25.007], [2.862, 3.554, 20.42], [2.478, 0.89, 23.487], [4.203, 2.069, 20.864], [5.976, 2.261, 24.956], [5.976, 6.14, 23.483], [7.868, 1.469, 19.457], [9.306, 6.563, 21.268], [9.791, 10.263, 19.595], [5.327, 7.766, 18.189], [7.726, 10.276, 23.196], [5.976, 0.89, 23.486], [9.477, 9.948, 25.007], [5.977, 4.702, 25.011], [6.455, 10.45, 19.66], [4.224, 7.551, 22.997], [4.41, 0.913, 19.152], [9.835, 0.936, 21.322], [5.936, 6.203, 21.397], [9.282, 9.893, 17.701], [4.226, 5.024, 23.196], [4.226, 8.802, 24.584], [9.109, 6.934, 16.842], [6.51, 9.582, 17.878], [7.726, 3.554, 24.584], [7.978, 8.539, 16.741], [2.725, 10.539, 18.374], [4.226, 10.274, 23.197], [3.579, 8.785, 18.021], [7.418, 7.518, 20.828], [4.272, 5.203, 20.616], [9.478, 0.889, 23.484], [0.73, 10.276, 23.197], [2.476, 6.139, 23.484], [7.726, 5.026, 23.195], [0.934, 1.06, 19.187], [5.583, 3.576, 20.764], [6.242, 7.417, 16.497], [2.521, 6.212, 21.314], [7.51, 7.036, 18.925], [9.476, 2.257, 24.957], [0.725, 7.55, 22.999], [9.584, 4.118, 17.183], [1.459, 4.182, 17.529], [3.418, 8.836, 21.079], [9.74, 3.538, 20.798], [3.827, 2.335, 14.456], [0.523, 8.765, 19.954], [2.776, 8.408, 14.897], [-0.088, 0.834, 15.904], [7.941, 2.279, 11.85], [5.884, 0.933, 21.379], [7.631, 2.617, 17.236], [4.857, 10.183, 14.388], [7.729, 5.292, 14.825]]}, "run_times": ["melt and quench of 2 cells with the learned potential PET-MAD, 64 runs (156 atoms): 1,880 to 4,487 s each on 4 vCPUs (AMD EPYC, Intel Xeon).", "r²SCAN relaxation, 124 runs (156 atoms): 123 to 1,184 s each on 16 vCPUs (AMD EPYC, Intel Xeon).", "HSE06 single point, 4 runs (156 atoms): 455 to 1,571 s each on 16 vCPUs (AMD EPYC, Intel Xeon)."]}